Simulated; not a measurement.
{"formula": "Nd2HgO4", "space_group": "C2/m", "property": "Seebeck coefficient against doping and temperature", "of": {"carriers": "electrons"}, "method": {"name": "Boltzmann equation at a constant relaxation time, on r²SCAN's bands with spin–orbit coupling", "program": "VASP 6.6.1 and BoltzTraP2 26.3.1", "known_error": "In our only tests with gaps over 1 eV in r²SCAN, on three oxides and TiCoSb, whose gaps reach 2.2 eV, it fell short of all 14 measured coefficients, typically by a third."}, "notes": ["The bands are VASP's, with its own PAW files, since our DFT code can't give spin–orbit coupling with the PAW files that we made to hold 4f in the core. So their gap without the coupling can differ from the ground state's.", "BoltzTraP2 interpolated the bands from 100 k-points that symmetry leaves distinct, and misses further points near the edges by about 2 meV.", "Each mass is that of one parabolic band with as many electrons and the same conductivity or Seebeck coefficient.", "The values without an axis are for grains of all orientations side by side. In so low a symmetry the axes are the conductivity's principal ones, which are found anew at each doping and temperature.", "While one sign of carrier conducts, the coefficient depends on how the relaxation time changes with energy, and not on its length. The second set of values has scattering in proportion to the density of states, which in doped crystals missed measurements by more, nearly always falling short, and sometimes had the wrong sign.", "The highest power factor is sought among the dopings of 10¹⁷ to 10²¹ per cm³ that give the coefficient the carriers' own sign, and leave the Fermi level within 0.5 eV of the gap.", "Doping only moves the Fermi level in the static crystal's bands, which is crude at 10²¹ per cm³. Phonon drag and polarons are left out, and whether the crystal can be so doped or so heated isn't calculated.", "The remaining notes are on the crystal's structure and ground state.", "Nd is calculated as trivalent, with its 4f electrons held in the core, so their moment and levels are left out. Its PAW file is pslibrary's, regenerated with an added f projector that was set by agreement with VASP.", "The gap in r²SCAN is usually too narrow, but the 4f levels that are left out, above all Pr's and Tb's, can really lie inside a wide gap, and make the real one narrower still.", "The ground state's values with spin–orbit coupling are our DFT code's without it, plus the changes that VASP finds in r²SCAN, since our DFT code can't add it with our PAW files that hold 4f electrons in the core."], "values": {"net_doping_per_cm3": [1e+18, 1e+19, 1e+20, 1e+21], "seebeck_coefficient_microvolt_per_K": {"300 K": [-533, -336, -155, -32], "600 K": [-620, -422, -229, -60], "900 K": [-662, -464, -268, -81]}, "seebeck_coefficient_with_scattering_by_density_of_states_microvolt_per_K": {"300 K": [-474, -279, -107, -19], "600 K": [-569, -372, -184, -34], "900 K": [-619, -421, -227, -50]}, "seebeck_coefficient_by_axis_microvolt_per_K": {"best conducting": {"300 K": [-532, -336, -156, -33], "600 K": [-621, -423, -230, -59], "900 K": [-662, -464, -267, -75]}, "second": {"300 K": [-538, -342, -162, -33], "600 K": [-626, -428, -235, -65], "900 K": [-670, -472, -276, -93]}, "third": {"300 K": [-520, -323, -137, -18], "600 K": [-592, -394, -198, -41], "900 K": [-632, -434, -237, -62]}}, "conductivity_over_relaxation_time_1e18_per_ohm_m_s": {"300 K": [0.022, 0.22, 2.1, 15], "600 K": [0.019, 0.19, 1.9, 14], "900 K": [0.017, 0.17, 1.6, 12]}, "conductivity_over_relaxation_time_by_axis_1e18_per_ohm_m_s": {"best conducting": {"300 K": [0.035, 0.35, 3.3, 25], "600 K": [0.031, 0.31, 3.0, 23], "900 K": [0.027, 0.27, 2.6, 20]}, "second": {"300 K": [0.023, 0.23, 2.2, 17], "600 K": [0.021, 0.21, 2.0, 16], "900 K": [0.019, 0.19, 1.8, 15]}, "third": {"300 K": [0.0087, 0.086, 0.77, 3.0], "600 K": [0.0064, 0.064, 0.58, 2.9], "900 K": [0.0049, 0.048, 0.45, 2.6]}}, "fermi_level_above_the_conduction_band_bottom_eV": {"300 K": [-0.1, -0.04, 0.04, 0.23], "600 K": [-0.25, -0.13, 0.0, 0.22], "900 K": [-0.43, -0.25, -0.06, 0.2]}, "conductivity_mass_in_electron_masses": {"300 K": [1.3, 1.3, 1.3, 1.9], "600 K": [1.5, 1.5, 1.5, 2.0], "900 K": [1.7, 1.7, 1.7, 2.3]}, "seebeck_mass_in_electron_masses": {"300 K": [1.4, 1.4, 1.4, 1.1], "600 K": [1.3, 1.3, 1.3, 1.0], "900 K": [1.2, 1.2, 1.2, 0.94]}, "highest_power_factor_over_relaxation_time_1e10_W_per_m_K2_s": {"300 K": 5.1, "600 K": 11, "900 K": 14}, "doping_at_that_power_factor_per_cm3": {"300 K": 1e+20, "600 K": 2e+20, "900 K": 3e+20}, "seebeck_coefficient_at_that_power_factor_microvolt_per_K": {"300 K": -140, "600 K": -165, "900 K": -178}, "gap_of_these_bands_eV": 2.78}, "structure": {"cell": {"a": 13.905, "b": 3.819, "c": 10.279, "beta": 121.03}, "sites": [["Nd", "4i", 0.1198, 0, 0.4588], ["Nd", "4i", 0.3406, 0, 0.2007], ["Hg", "4i", 0.3852, 0, 0.8388], ["O", "4i", 0.0805, 0, 0.6541], ["O", "4i", 0.2706, 0, 0.3883], ["O", "4i", 0.2974, 0, 0.9417], ["O", "4i", 0.4632, 0, 0.7231]], "relaxed_in": "r²SCAN", "starting_structure": "a calculated one from the Materials Project"}, "ground_state": {"method": "r²SCAN", "program": "our DFT code", "energy_above_hull_meV_per_atom": 0, "magnetic_order_without_4f_moments": "none"}, "notes_on_the_results": {"notes": ["The bands have a gap of 2.78 eV, against a gap of 2.78 eV without spin–orbit coupling. The 4f electrons of Nd are held in the core. That leaves out their moments, which would scatter the carriers, and their levels, which may lie in the gap and trap them.", "Within 0.3 eV of their bottom, the conduction bands have minima at Γ (one valley)."]}, "run_times": {"this_property": ["VASP, r²SCAN single point (14 atoms, 20 k-points, light settings): 91 s on 4 vCPUs (AMD EPYC).", "VASP, r²SCAN single point (14 atoms, 108 k-points): 3.1 min on 16 vCPUs (Intel Xeon).", "VASP, r²SCAN single point with band energies (14 atoms, 48 k-points, bands at 108 k-points): 4.8 min on 16 vCPUs (AMD EPYC).", "VASP, r²SCAN+SOC single point with band energies, 2 runs (14 atoms, 48 k-points): 24 min (bands at 53 k-points) and 28 min (bands at 87 k-points) on 16 vCPUs (AMD EPYC).", "BoltzTraP2, band interpolation and Boltzmann transport (14 atoms, 12 bands, 100 irreducible k-points): 4 s on 4 vCPUs (AMD EPYC).", "BoltzTraP2, band interpolation and search for valleys (14 atoms, 12 bands, 100 irreducible k-points): 4 s on 4 vCPUs (AMD EPYC).", "Together these used 16 vCPU-hours."]}}